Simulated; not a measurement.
{"material": "amorphous Al₀.₆Nd₀.₄O₁.₀₉N₀.₂₇ on GaN", "family": "amorphous insulators on GaN and silicon carbide", "design": {"channel": "GaN", "host": "Al", "guest": "Nd", "share": 0.4, "nitrogen": 0.2}, "what": "one periodic stack of amorphous Al₀.₆Nd₀.₄O₁.₀₉N₀.₂₇ and GaN(0001), with two interfaces", "formula": "Al30Ga120Nd20H18N136O60", "method": "Quenched from the melt with the learned potential PET-MAD, and partly relaxed in r²SCAN (our DFT code) with the channel's inner planes held. The barriers use this stack's line-up, HSE06 edges for the channel, and dielectric-dependent PBE0 edges for the vibrating glass. The channel is two mirrored halves, whose backs are capped with hydrogen and face each other across a gap.", "check_against_measurements": {"summary": "Barriers for holes were compared with 18 photoemission values from three groups, mostly of simple oxides on GaN. A change of insulator within one group's values was 0.63 eV off, against 1.03 eV for predicting no change, but among the metal oxides alone it was hardly better than predicting no change. Barriers for electrons failed the same check (1.6 eV off, no better than no change), and oxynitrides, the interface's own dipole and the other properties are unchecked.", "properties": {"barrier for holes": {"bar": "missed, with an error in a change of 0.63 eV, where 0.5 was allowed and predicting no change gives 1.03", "least_change_taken_as_resolved": "0.65 eV"}}, "failed": {"barrier for electrons": "an error in a change of 1.63 eV, against a bar of 0.50 and 1.60 for predicting no change"}}, "known_limit": "Against 12 measured cases on GaN and SiC, ten of this method's conduction edges were within about 0.8 eV, as often high as low. MgO's was about 3 eV too low, and that of an oxide of Al and Ti 1.5 eV too high. So a change in the barrier for electrons between insulators was no better than predicting none. Where our DFT code holds a lanthanide's 4f shell in the core, it uses pslibrary's PAW files with an added f projector. That projector was set by agreement with VASP, so a repeat in VASP isn't wholly independent.", "caveats": ["The learned potential treated Nd as La. DFT has Nd with its 4f shell in the core, so the edges leave out any 4f levels.", "By our own rule, a cell is partly crystallised if its cations' strongest Bragg peak is over half a perfect crystal's. Glassy ones have 0.15 to 0.4 of it, and some lie between.", "The hybrid's gaps of these glasses can miss those of real films by about 2 eV either way. Silica's is 9.9 eV against a measured 8.9 (Afanas'ev and Stesmans, 2000), and MgO's barriers on GaN are 2.3 eV for holes and 0.1 for electrons, against a measured 1.2 and 2.8 (Supardan and colleagues, 2019)."], "against_photoemission": "This very pair wasn't compared. In the check's Al₂O₃ on GaN, the insulator's conduction edge over the channel's valence edge is 0.13 eV above the median of 3 series of measurements (whose values span 0.8 eV), and the barrier for holes is within 0.1 eV of the median of 2 series of measurements (whose values span 0.8 eV). In the check's Al₀.₆₄Ti₀.₃₆O₁.₆₈ on GaN, the insulator's conduction edge over the channel's valence edge is 1.55 eV above one group's measured value, and the barrier for holes is 0.66 eV above one group's measured value. Nitrogen moves the valence edge, and this design may miss by another amount.", "quench_ps": 13.8, "partly_crystallised": false, "strongest_bragg_peak_of_the_cations": 0.198, "barriers_ev": {"electrons": 1.256, "holes": 0.348}, "r2scan_gap_at_one_k_point_ev": 2.023, "largest_force_left_ev_angstrom": 0.128, "structure_from_learned_potential": {"lattice_angstrom": [[9.567, 5.524, 0.0], [-9.567, 5.524, 0.0], [0.0, 0.0, 47.433]], "sites_fractional": [["Ga", 0.0026, 0.4979, 0.5889], ["Ga", 0.1663, 0.8311, 0.589], ["Ga", 0.0052, 0.0026, 0.5927], ["Ga", 0.171, 0.3293, 0.5893], ["Ga", 0.3389, 0.6727, 0.5907], ["Ga", 0.3383, 0.1645, 0.5925], ["Ga", 0.5004, 0.5055, 0.5954], ["Ga", 0.6753, 0.8384, 0.5921], ["Ga", 0.5059, 0.0008, 0.5899], ["Ga", 0.6686, 0.3344, 0.5898], ["Ga", 0.8373, 0.6665, 0.5931], ["Ga", 0.837, 0.1695, 0.5894], ["N", 0.1692, 0.6649, 0.577], ["N", 0.3365, 0.9985, 0.5781], ["N", 0.1718, 0.1631, 0.5775], ["N", 0.3349, 0.5018, 0.5783], ["N", 0.5065, 0.8351, 0.577], ["N", 0.5004, 0.3368, 0.5796], ["N", 0.6714, 0.6676, 0.5793], ["N", 0.841, 0.0044, 0.5781], ["N", 0.6698, 0.1688, 0.5765], ["N", 0.837, 0.5024, 0.5774], ["N", 0.9995, 0.8342, 0.5784], ["N", 0.0049, 0.333, 0.5773], ["Ga", 0.1675, 0.6663, 0.536], ["Ga", 0.3341, 0.0005, 0.5366], ["Ga", 0.167, 0.1652, 0.5366], ["Ga", 0.3345, 0.5007, 0.5371], ["Ga", 0.5011, 0.8335, 0.5364], ["Ga", 0.4994, 0.3344, 0.5376], ["Ga", 0.667, 0.6663, 0.5378], ["Ga", 0.8342, 0.9998, 0.5368], ["Ga", 0.6669, 0.1669, 0.5359], ["Ga", 0.8336, 0.5011, 0.5364], ["Ga", 0.9988, 0.8333, 0.5369], ["Ga", 0.0007, 0.3331, 0.536], ["N", 0.0, 0.5, 0.5233], ["N", 0.1667, 0.8333, 0.5233], ["N", 0.0, 0.0, 0.5233], ["N", 0.1667, 0.3333, 0.5233], ["N", 0.3333, 0.6667, 0.5233], ["N", 0.3333, 0.1667, 0.5233], ["N", 0.5, 0.5, 0.5233], ["N", 0.6667, 0.8333, 0.5233], ["N", 0.5, 0.0, 0.5233], ["N", 0.6667, 0.3333, 0.5233], ["N", 0.8333, 0.6667, 0.5233], ["N", 0.8333, 0.1667, 0.5233], ["Ga", 0.0, 0.5, 0.482], ["Ga", 0.1667, 0.8333, 0.482], ["Ga", 0.0, 0.0, 0.482], ["Ga", 0.1667, 0.3333, 0.482], ["Ga", 0.3333, 0.6667, 0.482], ["Ga", 0.3333, 0.1667, 0.482], ["Ga", 0.5, 0.5, 0.482], ["Ga", 0.6667, 0.8333, 0.482], ["Ga", 0.5, 0.0, 0.482], ["Ga", 0.6667, 0.3333, 0.482], ["Ga", 0.8333, 0.6667, 0.482], ["Ga", 0.8333, 0.1667, 0.482], ["N", 0.1667, 0.6667, 0.4685], ["N", 0.3333, 1.0, 0.4685], ["N", 0.1667, 0.1667, 0.4685], ["N", 0.3333, 0.5, 0.4685], ["N", 0.5, 0.8333, 0.4685], ["N", 0.5, 0.3333, 0.4685], ["N", 0.6667, 0.6667, 0.4685], ["N", 0.8333, 1.0, 0.4685], ["N", 0.6667, 0.1667, 0.4685], ["N", 0.8333, 0.5, 0.4685], ["N", 0.0, 0.8333, 0.4685], ["N", 1.0, 0.3333, 0.4685], ["Ga", 0.1667, 0.6667, 0.4273], ["Ga", 0.3333, 1.0, 0.4273], ["Ga", 0.1667, 0.1667, 0.4273], ["Ga", 0.3333, 0.5, 0.4273], ["Ga", 0.5, 0.8333, 0.4273], ["Ga", 0.5, 0.3333, 0.4273], ["Ga", 0.6667, 0.6667, 0.4273], ["Ga", 0.8333, 1.0, 0.4273], ["Ga", 0.6667, 0.1667, 0.4273], ["Ga", 0.8333, 0.5, 0.4273], ["Ga", 0.0, 0.8333, 0.4273], ["Ga", 1.0, 0.3333, 0.4273], ["N", 0.0, 0.5, 0.4138], ["N", 0.1667, 0.8333, 0.4138], ["N", 0.0, 0.0, 0.4138], ["N", 0.1667, 0.3333, 0.4138], ["N", 0.3333, 0.6667, 0.4138], ["N", 0.3333, 0.1667, 0.4138], ["N", 0.5, 0.5, 0.4138], ["N", 0.6667, 0.8333, 0.4138], ["N", 0.5, 0.0, 0.4138], ["N", 0.6667, 0.3333, 0.4138], ["N", 0.8333, 0.6667, 0.4138], ["N", 0.8333, 0.1667, 0.4138], ["Ga", 0.0, 0.5, 0.3725], ["Ga", 0.1667, 0.8333, 0.3725], ["Ga", 0.0, 0.0, 0.3725], ["Ga", 0.1667, 0.3333, 0.3725], ["Ga", 0.3333, 0.6667, 0.3725], ["Ga", 0.3333, 0.1667, 0.3725], ["Ga", 0.5, 0.5, 0.3725], ["Ga", 0.6667, 0.8333, 0.3725], ["Ga", 0.5, 0.0, 0.3725], ["Ga", 0.6667, 0.3333, 0.3725], ["Ga", 0.8333, 0.6667, 0.3725], ["Ga", 0.8333, 0.1667, 0.3725], ["N", 0.1667, 0.6667, 0.359], ["N", 0.3333, 1.0, 0.359], ["N", 0.1667, 0.1667, 0.359], ["N", 0.3333, 0.5, 0.359], ["N", 0.5, 0.8333, 0.359], ["N", 0.5, 0.3333, 0.359], ["N", 0.6667, 0.6667, 0.359], ["N", 0.8333, 1.0, 0.359], ["N", 0.6667, 0.1667, 0.359], ["N", 0.8333, 0.5, 0.359], ["N", 0.0, 0.8333, 0.359], ["N", 1.0, 0.3333, 0.359], ["H", 0.3333, 1.0, 0.3375], ["H", 0.1667, 0.1667, 0.3375], ["H", 0.3333, 0.5, 0.3375], ["H", 0.5, 0.8333, 0.3375], ["H", 0.6667, 0.6667, 0.3375], ["H", 0.6667, 0.1667, 0.3375], ["H", 0.8333, 0.5, 0.3375], ["H", 0.0, 0.8333, 0.3375], ["H", 1.0, 0.3333, 0.3375], ["Ga", 0.002, 0.5022, 0.0005], ["Ga", 0.1691, 0.8381, 0.9989], ["Ga", 0.0003, 0.0007, 0.9992], ["Ga", 0.1664, 0.3329, 0.0017], ["Ga", 0.3321, 0.6662, 0.0032], ["Ga", 0.3345, 0.1695, 0.0003], ["Ga", 0.4991, 0.4998, 0.9975], ["Ga", 0.6597, 0.8302, 0.0014], ["Ga", 0.4997, 0.0011, 0.004], ["Ga", 0.665, 0.3308, 0.9996], ["Ga", 0.8303, 0.6629, 0.0004], ["Ga", 0.8315, 0.1639, 0.9983], ["N", 0.1658, 0.6707, 0.0136], ["N", 0.3316, 0.0025, 0.0143], ["N", 0.1651, 0.1656, 0.0134], ["N", 0.3347, 0.5, 0.014], ["N", 0.4969, 0.8316, 0.0157], ["N", 0.5007, 0.3339, 0.0133], ["N", 0.6644, 0.6653, 0.0136], ["N", 0.832, 0.9975, 0.0125], ["N", 0.669, 0.1687, 0.0139], ["N", 0.8333, 0.4975, 0.0131], ["N", 0.9987, 0.8322, 0.0125], ["N", 0.9983, 0.3327, 0.0133], ["Ga", 0.1662, 0.6676, 0.055], ["Ga", 0.3324, 0.0003, 0.0552], ["Ga", 0.1665, 0.1662, 0.0548], ["Ga", 0.3345, 0.4998, 0.055], ["Ga", 0.5001, 0.833, 0.0561], ["Ga", 0.5003, 0.3337, 0.0544], ["Ga", 0.6659, 0.6659, 0.0546], ["Ga", 0.8336, 0.0001, 0.0543], ["Ga", 0.6681, 0.1681, 0.0549], ["Ga", 0.8332, 0.4994, 0.0546], ["Ga", 0.9999, 0.8332, 0.0542], ["Ga", 0.9994, 0.333, 0.0545], ["N", 0.0, 0.5, 0.0682], ["N", 0.1667, 0.8333, 0.0682], ["N", 0.0, 0.0, 0.0682], ["N", 0.1667, 0.3333, 0.0682], ["N", 0.3333, 0.6667, 0.0682], ["N", 0.3333, 0.1667, 0.0682], ["N", 0.5, 0.5, 0.0682], ["N", 0.6667, 0.8333, 0.0682], ["N", 0.5, 0.0, 0.0682], ["N", 0.6667, 0.3333, 0.0682], ["N", 0.8333, 0.6667, 0.0682], ["N", 0.8333, 0.1667, 0.0682], ["Ga", 0.0, 0.5, 0.1095], ["Ga", 0.1667, 0.8333, 0.1095], ["Ga", 0.0, 0.0, 0.1095], ["Ga", 0.1667, 0.3333, 0.1095], ["Ga", 0.3333, 0.6667, 0.1095], ["Ga", 0.3333, 0.1667, 0.1095], ["Ga", 0.5, 0.5, 0.1095], ["Ga", 0.6667, 0.8333, 0.1095], ["Ga", 0.5, 0.0, 0.1095], ["Ga", 0.6667, 0.3333, 0.1095], ["Ga", 0.8333, 0.6667, 0.1095], ["Ga", 0.8333, 0.1667, 0.1095], ["N", 0.1667, 0.6667, 0.123], ["N", 0.3333, 1.0, 0.123], ["N", 0.1667, 0.1667, 0.123], ["N", 0.3333, 0.5, 0.123], ["N", 0.5, 0.8333, 0.123], ["N", 0.5, 0.3333, 0.123], ["N", 0.6667, 0.6667, 0.123], ["N", 0.8333, 1.0, 0.123], ["N", 0.6667, 0.1667, 0.123], ["N", 0.8333, 0.5, 0.123], ["N", 0.0, 0.8333, 0.123], ["N", 1.0, 0.3333, 0.123], ["Ga", 0.1667, 0.6667, 0.1643], ["Ga", 0.3333, 1.0, 0.1643], ["Ga", 0.1667, 0.1667, 0.1643], ["Ga", 0.3333, 0.5, 0.1643], ["Ga", 0.5, 0.8333, 0.1643], ["Ga", 0.5, 0.3333, 0.1643], ["Ga", 0.6667, 0.6667, 0.1643], ["Ga", 0.8333, 1.0, 0.1643], ["Ga", 0.6667, 0.1667, 0.1643], ["Ga", 0.8333, 0.5, 0.1643], ["Ga", 0.0, 0.8333, 0.1643], ["Ga", 1.0, 0.3333, 0.1643], ["N", 0.0, 0.5, 0.1778], ["N", 0.1667, 0.8333, 0.1778], ["N", 0.0, 0.0, 0.1778], ["N", 0.1667, 0.3333, 0.1778], ["N", 0.3333, 0.6667, 0.1778], ["N", 0.3333, 0.1667, 0.1778], ["N", 0.5, 0.5, 0.1778], ["N", 0.6667, 0.8333, 0.1778], ["N", 0.5, 0.0, 0.1778], ["N", 0.6667, 0.3333, 0.1778], ["N", 0.8333, 0.6667, 0.1778], ["N", 0.8333, 0.1667, 0.1778], ["Ga", 0.0, 0.5, 0.219], ["Ga", 0.1667, 0.8333, 0.219], ["Ga", 0.0, 0.0, 0.219], ["Ga", 0.1667, 0.3333, 0.219], ["Ga", 0.3333, 0.6667, 0.219], ["Ga", 0.3333, 0.1667, 0.219], ["Ga", 0.5, 0.5, 0.219], ["Ga", 0.6667, 0.8333, 0.219], ["Ga", 0.5, 0.0, 0.219], ["Ga", 0.6667, 0.3333, 0.219], ["Ga", 0.8333, 0.6667, 0.219], ["Ga", 0.8333, 0.1667, 0.219], ["N", 0.1667, 0.6667, 0.2325], ["N", 0.3333, 1.0, 0.2325], ["N", 0.1667, 0.1667, 0.2325], ["N", 0.3333, 0.5, 0.2325], ["N", 0.5, 0.8333, 0.2325], ["N", 0.5, 0.3333, 0.2325], ["N", 0.6667, 0.6667, 0.2325], ["N", 0.8333, 1.0, 0.2325], ["N", 0.6667, 0.1667, 0.2325], ["N", 0.8333, 0.5, 0.2325], ["N", 0.0, 0.8333, 0.2325], ["N", 1.0, 0.3333, 0.2325], ["H", 0.3333, 1.0, 0.254], ["H", 0.1667, 0.1667, 0.254], ["H", 0.3333, 0.5, 0.254], ["H", 0.5, 0.8333, 0.254], ["H", 0.6667, 0.6667, 0.254], ["H", 0.6667, 0.1667, 0.254], ["H", 0.8333, 0.5, 0.254], ["H", 0.0, 0.8333, 0.254], ["H", 1.0, 0.3333, 0.254], ["Al", 0.9809, 0.472, 0.6976], ["O", 0.831, 0.1652, 0.9601], ["Al", 0.6629, 0.4905, 0.9461], ["O", 0.7749, 0.2492, 0.8403], ["Al", 0.015, 0.6485, 0.6441], ["N", 0.1023, 0.4558, 0.8463], ["O", 0.1126, 0.9267, 0.6834], ["Al", 0.2657, 0.3957, 0.765], ["O", 0.6663, 0.3362, 0.9592], ["O", 0.4905, 0.7123, 0.6801], ["O", 0.8226, 0.1808, 0.629], ["O", 0.1173, 0.4322, 0.6956], ["Nd", 0.1661, 0.7442, 0.9178], ["Al", 0.4402, 0.832, 0.8791], ["Nd", 0.7056, 0.451, 0.7327], ["Nd", 0.6315, 0.3682, 0.8642], ["Al", 0.9573, 0.2764, 0.843], ["O", 0.3175, 0.3062, 0.7905], ["Al", 0.286, 0.6961, 0.7876], ["O", 0.3261, 0.6673, 0.9623], ["O", 0.8628, 0.6613, 0.6334], ["O", 0.6007, 0.9729, 0.8632], ["Nd", 0.0244, 0.0499, 0.8803], ["O", 0.3372, 0.4458, 0.7313], ["O", 0.0148, 0.9996, 0.959], ["Nd", 0.6377, 0.4694, 0.6604], ["O", 0.5153, 0.3848, 0.7014], ["Nd", 0.4581, 0.0019, 0.8231], ["O", 0.8046, 0.8962, 0.8904], ["N", 0.8119, 0.3554, 0.6814], ["O", 0.6243, 0.8188, 0.9625], ["Nd", 0.8615, 0.8635, 0.6661], ["Al", 0.8323, 0.1013, 0.7944], ["Nd", 0.2403, 0.4815, 0.6575], ["Al", 0.7358, 0.1381, 0.874], ["O", 0.3207, 0.1397, 0.6318], ["N", 0.9765, 0.5423, 0.8917], ["O", 0.8441, 0.268, 0.7844], ["Al", 0.7587, 0.6009, 0.7944], ["O", 0.0352, 0.5154, 0.9608], ["Al", 0.4785, 0.8272, 0.9501], ["N", 0.234, 0.0603, 0.9081], ["O", 0.7216, 0.7273, 0.8078], ["Al", 0.6788, 0.0219, 0.6433], ["O", 0.3139, 0.5528, 0.7826], ["O", 0.8529, 0.188, 0.728], ["N", 0.2507, 0.1414, 0.7344], ["O", 0.1316, 0.9891, 0.8486], ["O", 0.5113, 0.4496, 0.8344], ["O", 0.455, 0.6797, 0.87], ["Nd", 0.135, 0.0715, 0.7834], ["Al", 0.3429, 0.3086, 0.7137], ["O", 0.4048, 0.8823, 0.7018], ["Al", 0.52, 0.7088, 0.6432], ["O", 0.9743, 0.7872, 0.9113], ["O", 0.1832, 0.3583, 0.9627], ["N", 0.4319, 0.8629, 0.9162], ["Al", 0.0247, 0.6555, 0.7586], ["Al", 0.7292, 0.1908, 0.7029], ["N", 0.9685, 0.487, 0.7376], ["O", 0.8662, 0.006, 0.7682], ["N", 0.4987, 0.5355, 0.6348], ["O", 0.2959, 0.0085, 0.7884], ["Al", 0.0366, 0.7576, 0.702], ["Al", 0.8638, 0.6223, 0.8953], ["Nd", 0.5993, 0.7934, 0.7757], ["O", 0.0853, 0.2924, 0.7643], ["Nd", 0.3249, 0.9298, 0.6576], ["Al", 0.0566, 0.4343, 0.8848], ["O", 0.5701, 0.2512, 0.8053], ["Al", 0.4906, 0.3589, 0.8017], ["N", 0.9316, 0.2296, 0.8818], ["Al", 0.183, 0.5066, 0.9506], ["Al", 0.8364, 0.0213, 0.7318], ["O", 0.9892, 0.4836, 0.6293], ["Al", 0.7523, 0.3196, 0.8074], ["Nd", 0.8511, 0.3283, 0.9328], ["O", 0.437, 0.1442, 0.8609], ["O", 0.1691, 0.2992, 0.628], ["Nd", 0.3352, 0.3514, 0.9301], ["N", 0.0846, 0.6504, 0.6792], ["N", 0.683, 0.8623, 0.6319], ["O", 0.6601, 0.8786, 0.7284], ["O", 0.1505, 0.7966, 0.6272], ["N", 0.6858, 0.0367, 0.6808], ["O", 0.4966, 0.9807, 0.9661], ["O", 0.178, 0.4768, 0.9137], ["Al", 0.17, 0.012, 0.9454], ["O", 0.8696, 0.6573, 0.7654], ["O", 0.0241, 0.0158, 0.6326], ["Nd", 0.332, 0.5251, 0.8345], ["O", 0.6139, 0.2064, 0.7271], ["O", 0.5227, 0.0097, 0.6289], ["O", 0.1143, 0.6584, 0.7904], ["O", 0.2194, 0.217, 0.6813], ["O", 0.6892, 0.3416, 0.6283], ["O", 0.6708, 0.213, 0.898], ["Nd", 0.8065, 0.8257, 0.9368], ["Al", 0.8297, 0.3324, 0.6439], ["N", 0.5021, 0.4839, 0.9581], ["O", 0.1829, 0.8707, 0.9599], ["Nd", 0.6832, 0.7411, 0.8561], ["O", 0.3189, 0.1629, 0.9607], ["O", 0.8084, 0.6401, 0.9617], ["N", 0.6795, 0.5072, 0.9073], ["O", 0.6025, 0.4788, 0.776], ["O", 0.3577, 0.695, 0.6299], ["O", 0.3888, 0.755, 0.8176], ["Nd", 0.4757, 0.0944, 0.9284], ["Al", 0.5635, 0.8769, 0.6981], ["O", 0.813, 0.4965, 0.8139], ["Nd", 0.381, 0.0145, 0.7429], ["Al", 0.1841, 0.1627, 0.6445], ["Al", 0.2697, 0.0058, 0.8716], ["O", 0.3903, 0.8025, 0.7599], ["O", 0.8464, 0.6746, 0.6957], ["Nd", 0.2602, 0.6554, 0.7207], ["Nd", 0.0532, 0.6649, 0.8414], ["Al", 0.954, 0.3254, 0.7527], ["O", 0.95, 0.1398, 0.8227], ["Al", 0.1281, 0.065, 0.7056], ["N", 0.2749, 0.8386, 0.8667], ["N", 0.14, 0.7923, 0.7342], ["O", 0.6521, 0.9932, 0.7992], ["O", 0.8401, 0.6571, 0.8596], ["O", 0.9488, 0.0045, 0.7084]]}, "structure_after_r2scan": {"lattice_angstrom": [[9.567, 5.524, 0.0], [-9.567, 5.524, 0.0], [0.0, 0.0, 47.433]], "sites_fractional": [["Ga", 0.9997, 0.4979, 0.5897], ["Ga", 0.1664, 0.831, 0.5894], ["Ga", 0.0023, 0.0026, 0.5924], ["Ga", 0.1714, 0.3326, 0.5908], ["Ga", 0.3339, 0.6664, 0.5922], ["Ga", 0.3352, 0.1641, 0.5926], ["Ga", 0.5021, 0.5065, 0.5965], ["Ga", 0.6724, 0.8384, 0.5927], ["Ga", 0.5019, 0.9994, 0.5906], ["Ga", 0.6659, 0.3344, 0.5906], ["Ga", 0.8366, 0.6679, 0.5934], ["Ga", 0.8344, 0.1693, 0.5901], ["N", 0.1673, 0.6636, 0.5774], ["N", 0.3347, 0.999, 0.5781], ["N", 0.1695, 0.1648, 0.578], ["N", 0.3359, 0.5007, 0.5785], ["N", 0.5017, 0.8326, 0.5779], ["N", 0.4982, 0.336, 0.5799], ["N", 0.6713, 0.6694, 0.5795], ["N", 0.8379, 0.0042, 0.5782], ["N", 0.6669, 0.168, 0.5771], ["N", 0.8345, 0.5024, 0.5776], ["N", 0.9999, 0.8352, 0.5785], ["N", 0.0035, 0.3331, 0.5781], ["Ga", 0.1676, 0.666, 0.5365], ["Ga", 0.334, 0.0006, 0.5367], ["Ga", 0.167, 0.166, 0.537], ["Ga", 0.3347, 0.5005, 0.5375], ["Ga", 0.5003, 0.8328, 0.537], ["Ga", 0.4991, 0.3346, 0.5379], ["Ga", 0.667, 0.6665, 0.538], ["Ga", 0.8337, 0.9999, 0.537], ["Ga", 0.6664, 0.1669, 0.5364], ["Ga", 0.8332, 0.5011, 0.5367], ["Ga", 0.9988, 0.8333, 0.5371], ["Ga", 0.0009, 0.3332, 0.5366], ["N", 0.0, 0.5, 0.5233], ["N", 0.1667, 0.8333, 0.5233], ["N", 0.0, 0.0, 0.5233], ["N", 0.1667, 0.3333, 0.5233], ["N", 0.3333, 0.6667, 0.5233], ["N", 0.3333, 0.1667, 0.5233], ["N", 0.5, 0.5, 0.5233], ["N", 0.6667, 0.8333, 0.5233], ["N", 0.5, 0.0, 0.5233], ["N", 0.6667, 0.3333, 0.5233], ["N", 0.8333, 0.6667, 0.5233], ["N", 0.8333, 0.1667, 0.5233], ["Ga", 0.0, 0.5, 0.482], ["Ga", 0.1667, 0.8333, 0.482], ["Ga", 0.0, 0.0, 0.482], ["Ga", 0.1667, 0.3333, 0.482], ["Ga", 0.3333, 0.6667, 0.482], ["Ga", 0.3333, 0.1667, 0.482], ["Ga", 0.5, 0.5, 0.482], ["Ga", 0.6667, 0.8333, 0.482], ["Ga", 0.5, 0.0, 0.482], ["Ga", 0.6667, 0.3333, 0.482], ["Ga", 0.8333, 0.6667, 0.482], ["Ga", 0.8333, 0.1667, 0.482], ["N", 0.1667, 0.6667, 0.4685], ["N", 0.3333, 1.0, 0.4685], ["N", 0.1667, 0.1667, 0.4685], ["N", 0.3333, 0.5, 0.4685], ["N", 0.5, 0.8333, 0.4685], ["N", 0.5, 0.3333, 0.4685], ["N", 0.6667, 0.6667, 0.4685], ["N", 0.8333, 1.0, 0.4685], ["N", 0.6667, 0.1667, 0.4685], ["N", 0.8333, 0.5, 0.4685], ["N", 0.0, 0.8333, 0.4685], ["N", 1.0, 0.3333, 0.4685], ["Ga", 0.1667, 0.6667, 0.4273], ["Ga", 0.3333, 1.0, 0.4273], ["Ga", 0.1667, 0.1667, 0.4273], ["Ga", 0.3333, 0.5, 0.4273], ["Ga", 0.5, 0.8333, 0.4273], ["Ga", 0.5, 0.3333, 0.4273], ["Ga", 0.6667, 0.6667, 0.4273], ["Ga", 0.8333, 1.0, 0.4273], ["Ga", 0.6667, 0.1667, 0.4273], ["Ga", 0.8333, 0.5, 0.4273], ["Ga", 0.0, 0.8333, 0.4273], ["Ga", 1.0, 0.3333, 0.4273], ["N", 0.0, 0.5, 0.4138], ["N", 0.1667, 0.8333, 0.4138], ["N", 0.0, 0.0, 0.4138], ["N", 0.1667, 0.3333, 0.4138], ["N", 0.3333, 0.6667, 0.4138], ["N", 0.3333, 0.1667, 0.4138], ["N", 0.5, 0.5, 0.4138], ["N", 0.6667, 0.8333, 0.4138], ["N", 0.5, 0.0, 0.4138], ["N", 0.6667, 0.3333, 0.4138], ["N", 0.8333, 0.6667, 0.4138], ["N", 0.8333, 0.1667, 0.4138], ["Ga", 0.0, 0.5, 0.3725], ["Ga", 0.1667, 0.8333, 0.3725], ["Ga", 0.0, 0.0, 0.3725], ["Ga", 0.1667, 0.3333, 0.3725], ["Ga", 0.3333, 0.6667, 0.3725], ["Ga", 0.3333, 0.1667, 0.3725], ["Ga", 0.5, 0.5, 0.3725], ["Ga", 0.6667, 0.8333, 0.3725], ["Ga", 0.5, 0.0, 0.3725], ["Ga", 0.6667, 0.3333, 0.3725], ["Ga", 0.8333, 0.6667, 0.3725], ["Ga", 0.8333, 0.1667, 0.3725], ["N", 0.1667, 0.6667, 0.359], ["N", 0.3333, 1.0, 0.359], ["N", 0.1667, 0.1667, 0.359], ["N", 0.3333, 0.5, 0.359], ["N", 0.5, 0.8333, 0.359], ["N", 0.5, 0.3333, 0.359], ["N", 0.6667, 0.6667, 0.359], ["N", 0.8333, 1.0, 0.359], ["N", 0.6667, 0.1667, 0.359], ["N", 0.8333, 0.5, 0.359], ["N", 0.0, 0.8333, 0.359], ["N", 1.0, 0.3333, 0.359], ["H", 0.3333, 1.0, 0.3375], ["H", 0.1667, 0.1667, 0.3375], ["H", 0.3333, 0.5, 0.3375], ["H", 0.5, 0.8333, 0.3375], ["H", 0.6667, 0.6667, 0.3375], ["H", 0.6667, 0.1667, 0.3375], ["H", 0.8333, 0.5, 0.3375], ["H", 0.0, 0.8333, 0.3375], ["H", 1.0, 0.3333, 0.3375], ["Ga", 0.0017, 0.5016, 0.9999], ["Ga", 0.1673, 0.8364, 0.9983], ["Ga", 0.9978, 0.9991, 0.999], ["Ga", 0.1656, 0.3324, 0.0019], ["Ga", 0.3316, 0.6665, 0.0024], ["Ga", 0.3329, 0.1676, 0.9997], ["Ga", 0.4969, 0.4986, 0.9971], ["Ga", 0.6589, 0.8305, 0.0], ["Ga", 0.4992, 0.0019, 0.0021], ["Ga", 0.6639, 0.3304, 0.9992], ["Ga", 0.828, 0.6625, 1.0], ["Ga", 0.8327, 0.1661, 0.9978], ["N", 0.1653, 0.6701, 0.0133], ["N", 0.3307, 0.001, 0.0137], ["N", 0.1639, 0.1643, 0.0132], ["N", 0.3339, 0.5005, 0.014], ["N", 0.4968, 0.8328, 0.0147], ["N", 0.4991, 0.3325, 0.013], ["N", 0.6625, 0.6655, 0.0132], ["N", 0.8307, 0.9976, 0.0121], ["N", 0.668, 0.1681, 0.0134], ["N", 0.8329, 0.4976, 0.0127], ["N", 0.9974, 0.8313, 0.0123], ["N", 0.9987, 0.3336, 0.0135], ["Ga", 0.1661, 0.6676, 0.0547], ["Ga", 0.3325, 0.0001, 0.0547], ["Ga", 0.1663, 0.166, 0.0546], ["Ga", 0.3345, 0.5001, 0.0549], ["Ga", 0.5001, 0.8333, 0.0554], ["Ga", 0.5, 0.3335, 0.0542], ["Ga", 0.6655, 0.6662, 0.0542], ["Ga", 0.8331, 0.9999, 0.0539], ["Ga", 0.6677, 0.1677, 0.0545], ["Ga", 0.8332, 0.4995, 0.0543], ["Ga", 0.9997, 0.833, 0.054], ["Ga", 0.9993, 0.3332, 0.0545], ["N", 0.0, 0.5, 0.0682], ["N", 0.1667, 0.8333, 0.0682], ["N", 0.0, 0.0, 0.0682], ["N", 0.1667, 0.3333, 0.0682], ["N", 0.3333, 0.6667, 0.0682], ["N", 0.3333, 0.1667, 0.0682], ["N", 0.5, 0.5, 0.0682], ["N", 0.6667, 0.8333, 0.0682], ["N", 0.5, 0.0, 0.0682], ["N", 0.6667, 0.3333, 0.0682], ["N", 0.8333, 0.6667, 0.0682], ["N", 0.8333, 0.1667, 0.0682], ["Ga", 0.0, 0.5, 0.1095], ["Ga", 0.1667, 0.8333, 0.1095], ["Ga", 0.0, 0.0, 0.1095], ["Ga", 0.1667, 0.3333, 0.1095], ["Ga", 0.3333, 0.6667, 0.1095], ["Ga", 0.3333, 0.1667, 0.1095], ["Ga", 0.5, 0.5, 0.1095], ["Ga", 0.6667, 0.8333, 0.1095], ["Ga", 0.5, 0.0, 0.1095], ["Ga", 0.6667, 0.3333, 0.1095], ["Ga", 0.8333, 0.6667, 0.1095], ["Ga", 0.8333, 0.1667, 0.1095], ["N", 0.1667, 0.6667, 0.123], ["N", 0.3333, 1.0, 0.123], ["N", 0.1667, 0.1667, 0.123], ["N", 0.3333, 0.5, 0.123], ["N", 0.5, 0.8333, 0.123], ["N", 0.5, 0.3333, 0.123], ["N", 0.6667, 0.6667, 0.123], ["N", 0.8333, 1.0, 0.123], ["N", 0.6667, 0.1667, 0.123], ["N", 0.8333, 0.5, 0.123], ["N", 0.0, 0.8333, 0.123], ["N", 1.0, 0.3333, 0.123], ["Ga", 0.1667, 0.6667, 0.1643], ["Ga", 0.3333, 1.0, 0.1643], ["Ga", 0.1667, 0.1667, 0.1643], ["Ga", 0.3333, 0.5, 0.1643], ["Ga", 0.5, 0.8333, 0.1643], ["Ga", 0.5, 0.3333, 0.1643], ["Ga", 0.6667, 0.6667, 0.1643], ["Ga", 0.8333, 1.0, 0.1643], ["Ga", 0.6667, 0.1667, 0.1643], ["Ga", 0.8333, 0.5, 0.1643], ["Ga", 0.0, 0.8333, 0.1643], ["Ga", 1.0, 0.3333, 0.1643], ["N", 0.0, 0.5, 0.1778], ["N", 0.1667, 0.8333, 0.1778], ["N", 0.0, 0.0, 0.1778], ["N", 0.1667, 0.3333, 0.1778], ["N", 0.3333, 0.6667, 0.1778], ["N", 0.3333, 0.1667, 0.1778], ["N", 0.5, 0.5, 0.1778], ["N", 0.6667, 0.8333, 0.1778], ["N", 0.5, 0.0, 0.1778], ["N", 0.6667, 0.3333, 0.1778], ["N", 0.8333, 0.6667, 0.1778], ["N", 0.8333, 0.1667, 0.1778], ["Ga", 0.0, 0.5, 0.219], ["Ga", 0.1667, 0.8333, 0.219], ["Ga", 0.0, 0.0, 0.219], ["Ga", 0.1667, 0.3333, 0.219], ["Ga", 0.3333, 0.6667, 0.219], ["Ga", 0.3333, 0.1667, 0.219], ["Ga", 0.5, 0.5, 0.219], ["Ga", 0.6667, 0.8333, 0.219], ["Ga", 0.5, 0.0, 0.219], ["Ga", 0.6667, 0.3333, 0.219], ["Ga", 0.8333, 0.6667, 0.219], ["Ga", 0.8333, 0.1667, 0.219], ["N", 0.1667, 0.6667, 0.2325], ["N", 0.3333, 1.0, 0.2325], ["N", 0.1667, 0.1667, 0.2325], ["N", 0.3333, 0.5, 0.2325], ["N", 0.5, 0.8333, 0.2325], ["N", 0.5, 0.3333, 0.2325], ["N", 0.6667, 0.6667, 0.2325], ["N", 0.8333, 1.0, 0.2325], ["N", 0.6667, 0.1667, 0.2325], ["N", 0.8333, 0.5, 0.2325], ["N", 0.0, 0.8333, 0.2325], ["N", 1.0, 0.3333, 0.2325], ["H", 0.3333, 1.0, 0.254], ["H", 0.1667, 0.1667, 0.254], ["H", 0.3333, 0.5, 0.254], ["H", 0.5, 0.8333, 0.254], ["H", 0.6667, 0.6667, 0.254], ["H", 0.6667, 0.1667, 0.254], ["H", 0.8333, 0.5, 0.254], ["H", 0.0, 0.8333, 0.254], ["H", 1.0, 0.3333, 0.254], ["Al", 0.974, 0.4755, 0.6968], ["O", 0.8396, 0.1764, 0.96], ["Al", 0.6547, 0.4872, 0.9453], ["O", 0.7764, 0.2557, 0.841], ["Al", 0.0167, 0.6536, 0.6443], ["N", 0.1047, 0.4545, 0.8465], ["O", 0.1024, 0.9327, 0.6832], ["Al", 0.261, 0.4007, 0.7642], ["O", 0.6653, 0.3376, 0.959], ["O", 0.4832, 0.7135, 0.6809], ["O", 0.813, 0.1806, 0.6294], ["O", 0.118, 0.4498, 0.6944], ["Nd", 0.1612, 0.7397, 0.9167], ["Al", 0.4334, 0.8294, 0.8771], ["Nd", 0.6993, 0.4488, 0.7327], ["Nd", 0.6282, 0.3607, 0.8639], ["Al", 0.9573, 0.2765, 0.8423], ["O", 0.3104, 0.3135, 0.792], ["Al", 0.2776, 0.6984, 0.7861], ["O", 0.3249, 0.6671, 0.9618], ["O", 0.8664, 0.6725, 0.6337], ["O", 0.5919, 0.9761, 0.8625], ["Nd", 0.0139, 0.05, 0.8793], ["O", 0.3317, 0.4414, 0.7303], ["O", 0.0056, 0.9896, 0.9588], ["Nd", 0.6588, 0.4873, 0.6619], ["O", 0.5134, 0.3884, 0.7003], ["Nd", 0.4504, 0.0019, 0.8236], ["O", 0.7984, 0.8815, 0.8889], ["N", 0.8027, 0.3565, 0.6819], ["O", 0.6246, 0.8208, 0.9609], ["Nd", 0.8553, 0.8708, 0.6654], ["Al", 0.8264, 0.1048, 0.7937], ["Nd", 0.2773, 0.4661, 0.665], ["Al", 0.7329, 0.1361, 0.8737], ["O", 0.3096, 0.1325, 0.632], ["N", 0.9753, 0.5319, 0.8929], ["O", 0.8389, 0.2722, 0.7845], ["Al", 0.7447, 0.5958, 0.7937], ["O", 0.0344, 0.5127, 0.9601], ["Al", 0.476, 0.8283, 0.9486], ["N", 0.2201, 0.0542, 0.9075], ["O", 0.6972, 0.7152, 0.8078], ["Al", 0.6692, 0.0224, 0.644], ["O", 0.3168, 0.5607, 0.7817], ["O", 0.8439, 0.1894, 0.7287], ["N", 0.2435, 0.141, 0.735], ["O", 0.1378, 0.018, 0.8461], ["O", 0.504, 0.4472, 0.8361], ["O", 0.4521, 0.6806, 0.8675], ["Nd", 0.1338, 0.0829, 0.7872], ["Al", 0.3455, 0.3052, 0.7149], ["O", 0.3975, 0.8932, 0.7008], ["Al", 0.5163, 0.7081, 0.6437], ["O", 0.9694, 0.7754, 0.9118], ["O", 0.1822, 0.3563, 0.9631], ["N", 0.423, 0.8588, 0.9146], ["Al", 0.0122, 0.6567, 0.7586], ["Al", 0.7195, 0.1915, 0.7036], ["N", 0.9575, 0.49, 0.737], ["O", 0.858, 0.0061, 0.7684], ["N", 0.5146, 0.5415, 0.6361], ["O", 0.296, 0.0176, 0.79], ["Al", 0.0204, 0.7638, 0.7021], ["Al", 0.8626, 0.6133, 0.895], ["Nd", 0.5873, 0.8048, 0.7765], ["O", 0.0807, 0.3025, 0.7645], ["Nd", 0.3164, 0.9445, 0.6583], ["Al", 0.0593, 0.4276, 0.885], ["O", 0.5624, 0.2496, 0.8097], ["Al", 0.4818, 0.3545, 0.8032], ["N", 0.9305, 0.2237, 0.881], ["Al", 0.1828, 0.5036, 0.9499], ["Al", 0.8259, 0.0214, 0.732], ["O", 0.9771, 0.4864, 0.6296], ["Al", 0.7454, 0.3193, 0.8078], ["Nd", 0.843, 0.334, 0.9325], ["O", 0.4336, 0.1405, 0.8645], ["O", 0.1787, 0.3094, 0.6296], ["Nd", 0.3233, 0.3379, 0.9309], ["N", 0.0695, 0.6577, 0.6805], ["N", 0.6771, 0.8646, 0.6326], ["O", 0.6474, 0.8817, 0.7297], ["O", 0.1562, 0.7987, 0.6276], ["N", 0.6802, 0.0381, 0.6816], ["O", 0.4937, 0.9832, 0.9641], ["O", 0.1818, 0.4704, 0.9135], ["Al", 0.1611, 0.0028, 0.9447], ["O", 0.8552, 0.6545, 0.7649], ["O", 0.0153, 0.0198, 0.6324], ["Nd", 0.3326, 0.5313, 0.8316], ["O", 0.601, 0.2042, 0.7279], ["O", 0.5098, 0.0037, 0.6299], ["O", 0.1046, 0.6576, 0.7902], ["O", 0.2152, 0.2197, 0.6813], ["O", 0.6826, 0.3447, 0.6292], ["O", 0.6697, 0.2102, 0.8984], ["Nd", 0.806, 0.8213, 0.9354], ["Al", 0.8237, 0.334, 0.6443], ["N", 0.4944, 0.4773, 0.9579], ["O", 0.1755, 0.8621, 0.9591], ["Nd", 0.6741, 0.7141, 0.8565], ["O", 0.3112, 0.1537, 0.9601], ["O", 0.7971, 0.6382, 0.9615], ["N", 0.677, 0.5016, 0.9066], ["O", 0.5923, 0.4621, 0.776], ["O", 0.3456, 0.6654, 0.6313], ["O", 0.3832, 0.7605, 0.8159], ["Nd", 0.4646, 0.0869, 0.9244], ["Al", 0.5537, 0.8794, 0.6986], ["O", 0.8053, 0.4964, 0.8134], ["Nd", 0.3641, 0.0124, 0.7437], ["Al", 0.1761, 0.1611, 0.6444], ["Al", 0.2582, 0.0064, 0.8704], ["O", 0.3781, 0.8049, 0.7584], ["O", 0.83, 0.6792, 0.6952], ["Nd", 0.2425, 0.6724, 0.7179], ["Nd", 0.0474, 0.6461, 0.8413], ["Al", 0.9467, 0.3303, 0.7524], ["O", 0.948, 0.1413, 0.8213], ["Al", 0.1183, 0.0684, 0.7063], ["N", 0.2633, 0.8377, 0.8653], ["N", 0.1255, 0.7975, 0.7344], ["O", 0.6452, 0.0039, 0.7993], ["O", 0.842, 0.6454, 0.8592], ["O", 0.9382, 0.0059, 0.7083]]}, "definitions": "The barrier for holes is the channel's valence edge less the insulator's, and that for electrons is the insulator's conduction edge less the channel's. By our own rule, the glass's valence edge passes over one filled level for every 20 anions, which in oxides usually puts it 0.2 to 0.7 eV under the highest, and with nitrogen can put it further. Its conduction edge passes over up to as many empty levels that are spread over fewer than ten atoms.", "run_times": ["r²SCAN and HSE06 on the channel's crystal in our DFT code (4 atoms): 11 s on 16 vCPUs (Intel Xeon).", "melt, quench and vibrations of the glass with PET-MAD, 6 runs (111 atoms): 2,066 to 3,667 s each on 4 vCPUs (AMD EPYC).", "r²SCAN relaxation of the glass in our DFT code, 6 runs (111 atoms): 195 to 579 s each on 16 vCPUs (AMD EPYC, Intel Xeon).", "levels of the glass in our DFT code, once with HSE06 and twice with dielectric-dependent PBE0, 6 runs (111 atoms): 138 to 622 s each on 16 vCPUs (AMD EPYC, Intel Xeon).", "melt and quench of the insulator on the channel with PET-MAD, 10 runs (294 atoms): 1,301 to 6,378 s each on 16 vCPUs (AMD EPYC).", "r²SCAN relaxation of the stack in our DFT code, 10 runs (384 atoms): 486 to 2,043 s each on 16 vCPUs (AMD EPYC, Intel Xeon)."]}